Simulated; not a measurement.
{"material": "Er on ZnS(110)", "family": "semiconductors under one contact", "design": {"semiconductor": "ZnS", "face": "(110)", "contact": "Er"}, "name": "Er on ZnS(110)", "semiconductor": "ZnS", "semiconductor_face": "(110)", "contact": "Er", "contact_structure": "hcp", "contact_space_group": "P6_3/mmc", "spin": "none, so any magnetic order is left out", "terminating_element": null, "segregated_element": null, "method": "Periodic cells of alternating semiconductor and contact, each with two interfaces and its own orientation of the contact, which takes the strain. The learned potential PET-MAD chose each cell's endings and arrangement. Our DFT code then relaxed all but the semiconductor's middle in r²SCAN (PAW, 480 eV). A barrier joins r²SCAN's Fermi level to the bulk's HSE06 band edges through the electrostatic potential in that middle, with spin–orbit coupling in the valence edge. It and the interface energy are means of the cell's two interfaces. The interface energy is against the bulk semiconductor and the strained contact, whose strain energy is the learned potential's, at the chemical potentials given, which are in the middle of any range that is left free, and against the pure element for any added atoms. That with no reservoir has each cell at the potentials that favour it least, of those that the two crystals allow. A relaxation has settled once its forces are under 0.12 eV/Å and the next step promises under 0.03 eV, or once they are under 0.35 eV/Å and two steps have gained under 0.03 eV.", "check_against_measurements": {"summary": "The calculated electron barriers were compared with 84 published values, for cleanly laid metals and a few silicides on 16 semiconductors, and their difference between two semiconductors under one contact was 0.42 eV off (root mean square), or 0.38 eV without two partly finished cases. Diamond, SiC, GaN and ZnO were then set aside, as their barriers had been 0.6 to 1.2 eV off in separate checks of changing the contact, and on the other eleven it was 0.30 eV off, against 0.58 eV for predicting none, with barriers that were 0.16 eV too low on average, and nearly 0.4 eV on ZnS, ZnTe and CdTe. The difference between two contacts on one III–V crystal was worse than predicting none, and so was that between two nitrides or other such compounds on Si or Ge. On Ge, counting a later comparison, six of the seven contacts that were calculated under 0.35 eV measure 0.49 to 0.60. The ordered alloys, InAs, GaSb, AlSb, AlP, BP, BAs, BeTe, CdSe, the polar faces of CdS, compound contacts on any of these but Si and Ge, hole barriers, interface energies and the effect of changing the face are unchecked.", "properties": {"electron barrier": {"bar": "missed, with an error in a change of 0.42 eV, against a bar of 0.40 and 1.50 for predicting no change, once two partly finished cases are counted", "least_change_taken_as_resolved": "0.45 eV"}}, "failed": {"a barrier's change between two contacts on one III–V crystal": "an error in a change of 0.22 eV, against a bar of 0.40 and 0.17 for predicting no change", "a barrier's change between two nitrides or other such compounds on Si or Ge": "an error in a change of 0.36 eV, against a bar of 0.40 and 0.26 for predicting no change"}}, "known_limit": "Where our DFT code holds a lanthanide's 4f shell in the core, it uses pslibrary's PAW files with an added f projector. That projector was set by agreement with VASP, so a repeat in VASP isn't wholly independent.", "notes": ["the 4f electrons of Er are held in the core, as for a trivalent atom", "every interface is clean and at 0 K; the search lets the outer 3 to 4 Å of each crystal mix, which for a reactive metal can take up most or all of the contact, as that may be only 11 Å thick", "the search is short and can miss the lowest arrangement, and the barriers have no image lowering or band bending", "the k-mesh is shifted to leave out the zone's centre, so states at a band's very edge aren't sampled; a negative barrier means that the Fermi level lies in the band, and its size is rough", "VASP supplied the band edges' small steps from the k-mesh to the true extrema, and the spin–orbit shift", "the learned potential was given Y in place of Er"], "caution": "Some of these results are doubtful; see the notes after them.", "electron_barrier_eV": 0.61, "hole_barrier_eV": 2.74, "hse06_band_gap_eV": 3.36, "interface_energy_J_per_m2": -4.53, "interface_energy_with_no_reservoir_J_per_m2": -3.0, "values_are": "means over the cells", "cells_without_a_result": 0, "barrier_standard_error_eV": 0.14, "barrier_standard_error_is": "from the 0.14 eV by which such a contact's cells usually scatter", "chemical_potentials_against_the_elements_eV": {"Zn": -0.98, "S": -0.98, "Er": 0.0}, "cells": [{"contact_face": "(10-10)", "contact_strains_percent": [6.3, -2.6], "area_angstrom2": 41.1, "formula": "Er18S29Zn21", "electron_barrier_eV": 0.61, "hole_barrier_eV": 2.74, "interface_energy_J_per_m2": -4.53, "k_mesh": [4, 4, 1], "largest_force_eV_per_angstrom": 0.085, "relaxation_settled": true, "thickest_mixed_layer_angstrom": 6.1, "contact_atoms": 18, "contact_atoms_over_3.6_angstrom_from_the_semiconductors": 0, "structure_from_the_learned_potential": {"lattice_angstrom": [[3.81, 5.388, 0.0], [-3.81, 5.388, 0.0], [0.672, -2.116, 36.12]], "species": ["Er", "S", "Er", "S", "Er", "S", "S", "Er", "Er", "S", "Zn", "Zn", "S", "S", "Zn", "S", "S", "Zn", "Zn", "S", "S", "Zn", "Zn", "S", "S", "Zn", "Zn", "S", "S", "Zn", "Zn", "S", "S", "Zn", "Zn", "S", "S", "Zn", "Zn", "S", "S", "Zn", "Zn", "S", "Zn", "Zn", "S", "Er", "S", "Zn", "Er", "S", "Zn", "S", "Er", "S", "Er", "Er", "S", "Er", "Er", "S", "Er", "Er", "Er", "Er", "Er", "Er"], "cartesian_positions_angstrom": [[-1.428, 8.351, -16.05], [0.062, 2.786, -14.477], [-1.5, 8.18, -12.794], [2.191, 5.465, -12.457], [-1.686, 2.752, -12.277], [-1.762, 5.462, -12.4], [0.652, 2.904, -10.8], [-3.648, 5.672, -10.337], [0.104, 5.455, -10.461], [1.828, 7.136, -9.573], [-1.951, 8.293, -8.545], [-1.705, 5.963, -8.028], [-0.03, 9.674, -7.868], [-0.026, 4.251, -7.697], [1.865, 8.235, -7.577], [-1.917, 6.681, -5.716], [1.907, 6.818, -5.75], [-3.869, 5.396, -5.713], [0.058, 5.433, -5.63], [0.0, 9.429, -3.81], [0.0, 4.041, -3.81], [1.905, 2.694, -3.81], [1.905, 8.082, -3.81], [-1.905, 6.735, -1.905], [1.905, 6.735, -1.905], [0.0, 0.0, -1.905], [0.0, 5.388, -1.905], [0.0, 9.429, 0.0], [0.0, 4.041, 0.0], [-1.905, 8.082, 0.0], [-1.905, 2.694, 0.0], [-1.905, 6.735, 1.905], [1.905, 6.735, 1.905], [-3.81, 5.388, 1.905], [0.0, 5.388, 1.905], [0.0, 9.429, 3.81], [0.0, 4.041, 3.81], [1.905, 2.694, 3.81], [-1.905, 2.694, 3.81], [-1.922, 6.787, 5.759], [1.933, 6.639, 5.64], [-3.737, 5.346, 5.725], [-0.048, 5.404, 5.724], [0.042, 9.383, 7.615], [-1.85, 2.56, 7.457], [-1.966, 7.887, 7.854], [-0.074, 4.153, 7.734], [-2.261, 4.421, 9.807], [2.268, 7.053, 9.623], [2.54, 1.638, 9.998], [1.214, 4.703, 10.075], [3.302, 3.555, 11.344], [0.303, 1.527, 11.416], [-0.715, 4.002, 12.012], [-0.592, 6.582, 12.823], [2.095, 6.279, 13.4], [4.31, 4.593, 13.6], [0.084, 2.918, 14.321], [2.64, 3.055, 15.063], [1.968, 5.92, 16.201], [2.174, 0.54, 16.067], [1.901, 8.641, 16.033], [3.603, 3.214, 17.785], [3.499, 8.963, 18.27], [2.2, 5.873, 20.082], [4.533, 6.152, 18.659], [0.863, 3.312, 21.74], [4.761, 3.424, 21.559]]}, "structure_relaxed_in_r2scan": {"lattice_angstrom": [[3.81, 5.388, 0.0], [-3.81, 5.388, 0.0], [0.686, -2.119, 35.696]], "species": ["Er", "S", "Er", "S", "Er", "S", "S", "Er", "Er", "S", "Zn", "Zn", "S", "S", "Zn", "S", "S", "Zn", "Zn", "S", "S", "Zn", "Zn", "S", "S", "Zn", "Zn", "S", "S", "Zn", "Zn", "S", "S", "Zn", "Zn", "S", "S", "Zn", "Zn", "S", "S", "Zn", "Zn", "S", "Zn", "Zn", "S", "Er", "S", "Zn", "Er", "S", "Zn", "S", "Er", "S", "Er", "Er", "S", "Er", "Er", "S", "Er", "Er", "Er", "Er", "Er", "Er"], "cartesian_positions_angstrom": [[-1.438, 8.449, -15.944], [0.109, 2.783, -14.338], [-1.49, 8.159, -12.718], [2.21, 5.434, -12.401], [-1.672, 2.734, -12.219], [-1.76, 5.439, -12.306], [0.635, 2.889, -10.745], [-3.63, 5.679, -10.348], [0.162, 5.449, -10.485], [1.858, 7.051, -9.519], [-1.945, 8.37, -8.648], [-1.662, 6.055, -8.04], [-0.001, 9.686, -7.899], [-0.037, 4.276, -7.712], [1.875, 8.252, -7.606], [-1.92, 6.666, -5.677], [1.899, 6.823, -5.744], [-3.871, 5.392, -5.745], [0.051, 5.42, -5.653], [0.0, 9.429, -3.81], [0.0, 4.041, -3.81], [1.905, 2.694, -3.81], [1.905, 8.082, -3.81], [-1.905, 6.735, -1.905], [1.905, 6.735, -1.905], [0.0, 0.0, -1.905], [0.0, 5.388, -1.905], [0.0, 9.429, 0.0], [0.0, 4.041, 0.0], [-1.905, 8.082, 0.0], [-1.905, 2.694, 0.0], [-1.905, 6.735, 1.905], [1.905, 6.735, 1.905], [-3.81, 5.388, 1.905], [0.0, 5.388, 1.905], [0.0, 9.429, 3.81], [0.0, 4.041, 3.81], [1.905, 2.694, 3.81], [-1.905, 2.694, 3.81], [-1.903, 6.768, 5.738], [1.922, 6.654, 5.66], [-3.742, 5.338, 5.762], [-0.036, 5.377, 5.744], [0.065, 9.476, 7.719], [-1.892, 2.551, 7.505], [-1.921, 7.77, 7.866], [-0.054, 4.091, 7.714], [-2.105, 4.404, 9.887], [2.256, 7.076, 9.651], [2.815, 1.57, 9.961], [1.445, 4.652, 9.877], [3.426, 3.488, 11.322], [0.447, 1.485, 11.431], [-0.242, 3.908, 11.848], [-0.542, 6.453, 12.797], [2.061, 6.386, 13.455], [4.081, 4.665, 13.641], [-0.044, 2.928, 14.385], [2.53, 2.966, 14.871], [1.778, 6.014, 16.22], [2.14, 0.526, 15.966], [1.699, 8.683, 15.961], [3.361, 3.36, 17.598], [3.214, 9.039, 18.204], [2.182, 5.693, 19.968], [4.41, 6.36, 18.454], [0.842, 3.266, 21.481], [4.802, 3.426, 21.24]]}}], "notes_on_the_results": {"notes": ["in cell 1 the two interfaces together are rich in the semiconductor's anions, as the search could choose among a face's endings and add atoms; a real contact with fewer to draw on could have another barrier", "in cell 1 none of the contact's atoms is clear of the semiconductor's, so the Fermi level is the reacted layer's, which needn't be a metal", "in its cell the two crystals have mixed, so the interface isn't abrupt: the barrier there is that of the mixed layer found, and not of the contact's own crystal and face, and the interface energy includes the heat of that reaction, as far as this thin cell and short search let it go", "the search could add or remove atoms at the chemical potentials given, as if from a reservoir, and the interface energy includes what that gained; had the two crystals been their only source, with pure elements left over, the same cells would give −3.00 J/m², or less if those elements reacted in turn", "in cell 1 the thin contact has sheared, changed its structure or lost its order, as most atoms in its middle have left its crystal's sites, and the interface energy includes what that gained", "the learned potential has this contact's own cell up to 4% from r²SCAN's, so its choice of cells, and the strain energy that the interface energy rests on, are less sure", "the calculated gap is 0.2 to 0.4 eV narrower than the measured one"]}, "run_times": ["structure search with the learned potential PET-MAD, 2 runs (68 to 115 atoms): 235 to 424 s each on 16 vCPUs (AMD EPYC, Intel Xeon).", "r²SCAN relaxation in our DFT code (68 atoms): 77 s on 16 vCPUs (AMD EPYC).", "r²SCAN single point in our DFT code (68 atoms): 154 s on 16 vCPUs (AMD EPYC)."]}